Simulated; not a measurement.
{"material": "amorphous SiO₂/largely crystalline HfO₂ with an oxide layer of 75% La and 25% Ac", "family": "dipole layers between amorphous silica and largely crystalline hafnia", "design": {"dopant": "Ac", "codopant": "La", "share": 75}, "added_cations_1e14_per_cm2": {"Ac": 1.81, "La": 5.44}, "method": "Learned potentials made this structure. NEP89 quenched the two films, and PET-MAD relaxed them, and then, with every mass set to 25 u, melted the middle of the stack at 5000 K, held it at 3200 K for 4.5 ps, cooled it to 1400 K in 9 ps and then to 100 K, and relaxed it. r²SCAN at 500 eV (PAW, Γ point, dipole correction) then relaxed it for up to 12 steps, towards 0.12 eV/Å. Atoms tagged 0 stayed where the potentials put them, and those tagged 2 moved as one body. The undoped stacks' and crystalline oxides' values were calculated beforehand in the DFT code, with the same PAW files. A threshold shift is the vacuum step of a blank, which is the same stack with a layer of HfO₂, less this stack's.", "check_against_measurements": "This method missed its check: for six elements, differences between mean shifts were 0.32 V off, where 0.25 was allowed and predicting no change gives 0.44. That supports a large change's direction, and not its size. The other quantities are unchecked. No measured shift was compared for Ac.", "limits": "There is no silicon channel, gate metal or fixed charge, and the layer was put at the interface by hand. The potentials have no explicit long-range electrostatics. PET-MAD's energies favour large dipoles more than r²SCAN's do, so it probably exaggerates differences between layers. The slab's free faces can set its gap. The melt's height is fixed by an assumed volume for each oxide, which the added thickness mostly repeats.", "note": "This is one small glass. Its step scatters from glass to glass by 0.6 to 1.2 V, depending on the layer, so only the mean of many is a prediction. A state's shares are as the DFT code divides it among the atoms, and another division would give other shares.", "zero_of_the_shifts": "The blank only adds HfO₂ to HfO₂, which should shift nothing, yet its vacuum step lies 0.26 ± 0.05 V from that of the stack with no layer, for an unknown cause. So the zero of these shifts is unsure by about that much, and those from the blank were mostly more negative than the measured ones.", "threshold_shift_of_all_cells_V": {"mean": -0.598, "standard_error": 0.068, "cells": 128, "mean_from_the_stack_with_no_layer": -0.333}, "r2SCAN": {"vacuum_step_hafnia_less_silica_eV": -1.266, "slab_gap_eV": 4.182, "highest_filled_state_shares": {"Si": 0.0, "O": 0.92, "Hf": 0.03, "La": 0.01, "Ac": 0.03}, "lowest_empty_state_shares": {"Si": 0.0, "O": 0.4, "Hf": 0.6, "La": 0.0, "Ac": 0.0}, "threshold_shift_V": -0.334, "largest_force_left_eV_per_angstrom": 0.103, "dopants": {"Ac": {"effective_coordination_number": 4.68, "oxygen_bond_angstrom": 2.44, "share_of_its_oxygens_on_Si": 0.7, "share_of_its_oxygens_on_Hf": 0.4}, "La": {"effective_coordination_number": 5.23, "oxygen_bond_angstrom": 2.425, "share_of_its_oxygens_on_Si": 0.5, "share_of_its_oxygens_on_Hf": 0.45}}, "Si_O_Si_bridges": 39, "oxygens_on_one_Si": 18, "O_O_bonds": 0}, "structure_from_the_learned_potentials": {"cell_angstrom": [10.5, 10.5, 29.0], "elements": "Si Si Si Si O Si O O O O O O O O Si O Si O O O O Si Si O Si O Si Si O Si O Si O O Si O O Si Si O Si O O O Si O Si O O O O O O O O Si O O O Si O O O O O O Si O O O Si O O O O Hf Hf Hf O O Hf O Hf O Hf O O Hf O O Hf Hf O O Hf Hf O O Hf Hf O O O O Hf O O Hf O Hf O O Hf O O O O O O O Hf O O O O Hf Hf O O O O O Hf Hf O O O O O O O O Hf Hf O La Ac La O O La La O O O O Ac La O O O O O La", "tags": "10110101010010101001100110010000001010010001110011011111001011010101111012222222211112211112212111111122111221212121221211121121221112221212222211111111111111111111", "positions_angstrom": [[3.782, 0.075, 11.574], [0.029, 0.477, 6.049], [2.556, 1.056, 16.415], [1.418, 1.054, 9.712], [0.359, 4.674, 5.41], [7.104, 3.016, 10.84], [9.82, 3.483, 7.432], [9.622, 6.312, 12.345], [0.684, 6.24, 7.619], [5.273, 6.232, 15.399], [0.181, 1.954, 5.397], [3.672, 9.9, 7.701], [10.199, 7.382, 9.918], [10.15, 7.222, 5.42], [4.557, 3.849, 9.364], [7.643, 7.976, 5.498], [10.344, 6.075, 8.977], [6.54, 6.491, 7.297], [8.519, 3.264, 5.129], [4.446, 1.025, 12.634], [3.252, 9.191, 12.29], [5.299, 6.483, 8.308], [2.772, 0.63, 7.099], [7.172, 7.926, 16.427], [8.734, 6.661, 13.706], [7.267, 3.893, 7.351], [9.726, 9.904, 8.57], [2.899, 7.817, 11.425], [4.418, 3.445, 7.8], [9.18, 8.419, 5.925], [9.658, 9.838, 5.249], [4.358, 3.107, 6.23], [4.987, 6.878, 5.218], [2.139, 1.494, 8.328], [1.507, 3.82, 10.574], [1.559, 10.446, 6.257], [5.918, 6.032, 17.848], [0.732, 6.16, 5.989], [6.57, 6.749, 5.708], [5.281, 8.013, 8.882], [3.713, 6.039, 5.88], [9.44, 8.628, 7.544], [3.912, 6.239, 7.484], [5.589, 2.897, 10.184], [4.11, 9.111, 9.089], [8.18, 2.553, 14.956], [8.556, 4.02, 8.306], [9.779, 0.637, 7.493], [2.897, 8.313, 9.847], [3.884, 6.662, 11.817], [2.232, 6.563, 5.488], [8.486, 9.998, 9.559], [5.281, 5.335, 9.448], [7.22, 4.259, 11.86], [8.226, 3.212, 9.648], [10.293, 7.592, 11.526], [7.074, 5.351, 5.058], [8.817, 5.601, 8.629], [7.622, 1.742, 11.7], [9.993, 3.36, 5.82], [0.661, 5.002, 9.874], [0.696, 2.428, 10.168], [3.708, 4.437, 5.532], [0.598, 10.179, 9.453], [3.584, 1.677, 6.141], [1.384, 3.87, 12.17], [7.146, 3.866, 5.726], [3.085, 3.824, 10.076], [4.716, 10.121, 10.266], [1.38, 7.519, 11.943], [5.727, 7.175, 16.61], [5.812, 2.971, 5.496], [7.828, 0.023, 16.459], [0.735, 6.718, 23.889], [7.738, 6.718, 23.882], [4.238, 0.099, 22.412], [5.987, 2.764, 23.512], [7.738, 0.101, 22.413], [5.987, 4.234, 22.119], [9.49, 6.763, 21.926], [9.487, 2.763, 23.519], [4.218, 5.473, 20.247], [4.202, 9.417, 18.658], [7.839, 0.24, 20.26], [0.779, 9.759, 18.197], [5.989, 6.762, 21.926], [9.488, 4.234, 22.128], [9.651, 1.513, 15.947], [7.385, 7.964, 19.371], [4.505, 7.936, 19.911], [7.894, 9.713, 18.378], [7.738, 5.349, 22.409], [7.734, 3.911, 23.939], [0.7, 5.944, 20.208], [0.738, 5.351, 22.415], [8.066, 9.16, 14.959], [2.269, 5.661, 18.145], [4.72, 3.534, 13.837], [0.608, 4.396, 18.478], [2.606, 1.728, 19.791], [7.649, 2.701, 19.397], [0.23, 3.23, 20.023], [2.484, 1.515, 21.93], [2.486, 9.487, 22.128], [9.392, 1.803, 19.823], [9.487, 0.596, 18.189], [2.156, 3.03, 18.375], [0.736, 0.101, 22.415], [5.989, 1.511, 21.929], [5.994, 6.551, 19.837], [2.484, 6.765, 21.931], [0.891, 0.522, 20.096], [4.238, 5.35, 22.41], [6.081, 3.17, 16.701], [4.239, 6.716, 23.885], [9.637, 8.936, 12.059], [9.486, 9.486, 22.123], [4.238, 3.909, 23.938], [4.48, 2.716, 19.485], [5.988, 9.483, 22.122], [6.057, 1.582, 19.813], [5.964, 0.025, 18.469], [7.724, 5.574, 20.326], [0.737, 1.469, 23.89], [9.494, 5.704, 18.178], [9.253, 6.852, 19.743], [2.487, 2.763, 23.515], [8.364, 5.217, 14.338], [7.736, 9.16, 23.94], [0.734, 9.161, 23.94], [9.754, 10.302, 14.765], [0.329, 2.332, 14.44], [2.618, 6.757, 19.776], [2.486, 8.014, 23.516], [4.238, 9.158, 23.939], [0.738, 3.911, 23.942], [2.445, 0.789, 10.953], [7.738, 1.468, 23.889], [4.133, 0.306, 20.307], [4.237, 1.467, 23.884], [2.488, 4.236, 22.126], [9.487, 1.514, 21.932], [5.988, 8.012, 23.512], [9.486, 8.012, 23.512], [0.978, 0.925, 16.756], [4.144, 4.114, 17.55], [1.178, 8.996, 14.427], [9.353, 3.397, 13.039], [2.868, 0.173, 15.099], [9.572, 7.608, 14.713], [7.479, 9.902, 11.514], [7.912, 4.488, 16.699], [1.087, 8.693, 16.64], [2.993, 0.474, 17.944], [3.267, 2.452, 16.015], [4.635, 8.276, 17.087], [5.571, 5.588, 13.1], [5.96, 1.725, 14.83], [9.731, 8.635, 18.872], [9.889, 3.257, 17.203], [2.239, 8.641, 19.13], [7.403, 7.545, 13.374], [6.946, 10.255, 13.8], [2.708, 2.502, 13.601]]}, "structure_after_r2SCAN": {"cell_angstrom": [10.5, 10.5, 29.0], "elements": "Si Si Si Si O Si O O O O O O O O Si O Si O O O O Si Si O Si O Si Si O Si O Si O O Si O O Si Si O Si O O O Si O Si O O O O O O O O Si O O O Si O O O O O O Si O O O Si O O O O Hf Hf Hf O O Hf O Hf O Hf O O Hf O O Hf Hf O O Hf Hf O O Hf Hf O O O O Hf O O Hf O Hf O O Hf O O O O O O O Hf O O O O Hf Hf O O O O O Hf Hf O O O O O O O O Hf Hf O La Ac La O O La La O O O O Ac La O O O O O La", "tags": "10110101010010101001100110010000001010010001110011011111001011010101111012222222211112211112212111111122111221212121221211121121221112221212222211111111111111111111", "positions_angstrom": [[3.804, 0.123, 11.537], [0.029, 0.477, 6.049], [2.528, 1.252, 16.285], [1.403, 1.074, 9.708], [0.359, 4.674, 5.41], [7.115, 3.052, 10.825], [9.82, 3.483, 7.432], [9.616, 6.404, 12.3], [0.684, 6.24, 7.619], [5.407, 6.477, 15.264], [0.181, 1.954, 5.397], [3.672, 9.9, 7.701], [10.21, 7.433, 9.876], [10.15, 7.222, 5.42], [4.565, 3.849, 9.358], [7.643, 7.976, 5.498], [10.335, 6.098, 8.969], [6.54, 6.491, 7.297], [8.519, 3.264, 5.129], [4.471, 1.112, 12.554], [3.322, 9.223, 12.255], [5.299, 6.483, 8.308], [2.772, 0.63, 7.099], [7.203, 8.222, 16.467], [8.745, 6.793, 13.661], [7.267, 3.893, 7.351], [9.726, 9.904, 8.57], [2.89, 7.87, 11.386], [4.418, 3.445, 7.8], [9.18, 8.419, 5.925], [9.658, 9.838, 5.249], [4.358, 3.107, 6.23], [4.987, 6.878, 5.218], [2.139, 1.494, 8.328], [1.506, 3.852, 10.536], [1.559, 10.446, 6.257], [5.949, 6.196, 17.709], [0.732, 6.16, 5.989], [6.57, 6.749, 5.708], [5.275, 8.01, 8.892], [3.713, 6.039, 5.88], [9.44, 8.628, 7.544], [3.912, 6.239, 7.484], [5.608, 2.895, 10.16], [4.118, 9.125, 9.078], [8.169, 2.734, 14.906], [8.556, 4.02, 8.306], [9.779, 0.637, 7.493], [2.873, 8.377, 9.817], [3.833, 6.669, 11.723], [2.232, 6.563, 5.488], [8.453, 10.016, 9.506], [5.29, 5.332, 9.441], [7.257, 4.34, 11.773], [8.243, 3.19, 9.633], [10.286, 7.68, 11.478], [7.074, 5.351, 5.058], [8.817, 5.601, 8.629], [7.621, 1.808, 11.724], [9.993, 3.36, 5.82], [0.659, 5.028, 9.85], [0.692, 2.455, 10.156], [3.708, 4.437, 5.532], [0.581, 10.198, 9.465], [3.584, 1.677, 6.141], [1.361, 3.962, 12.125], [7.146, 3.866, 5.726], [3.088, 3.817, 10.063], [4.731, 10.161, 10.229], [1.366, 7.638, 11.923], [5.783, 7.378, 16.519], [5.812, 2.971, 5.496], [7.799, 0.25, 16.289], [0.709, 6.894, 23.708], [7.713, 6.893, 23.7], [4.212, 0.274, 22.23], [5.962, 2.939, 23.33], [7.712, 0.276, 22.232], [5.962, 4.41, 21.938], [9.464, 6.938, 21.745], [9.461, 2.938, 23.337], [4.192, 5.644, 20.058], [4.173, 9.598, 18.518], [7.819, 0.422, 20.078], [0.75, 9.881, 18.033], [5.963, 6.937, 21.745], [9.463, 4.41, 21.946], [9.62, 1.635, 15.845], [7.361, 8.143, 19.28], [4.477, 8.111, 19.761], [7.848, 9.844, 18.188], [7.712, 5.524, 22.227], [7.708, 4.086, 23.758], [0.677, 6.09, 20.048], [0.712, 5.526, 22.233], [8.076, 9.301, 14.858], [2.232, 5.843, 17.982], [4.764, 3.64, 13.79], [0.591, 4.555, 18.381], [2.579, 1.906, 19.629], [7.65, 2.882, 19.245], [0.264, 3.367, 19.927], [2.459, 1.69, 21.748], [2.461, 9.662, 21.946], [9.4, 1.958, 19.614], [9.46, 0.7, 18.018], [2.132, 3.21, 18.23], [0.71, 0.276, 22.233], [5.964, 1.687, 21.747], [5.971, 6.738, 19.684], [2.458, 6.941, 21.749], [0.86, 0.673, 19.924], [4.212, 5.525, 22.229], [6.027, 3.219, 16.714], [4.214, 6.891, 23.703], [9.625, 9.028, 11.991], [9.461, 9.661, 21.941], [4.213, 4.084, 23.756], [4.444, 2.883, 19.357], [5.963, 9.659, 21.941], [6.049, 1.765, 19.611], [5.941, 0.191, 18.297], [7.692, 5.732, 20.152], [0.711, 1.644, 23.708], [9.473, 5.846, 18.024], [9.22, 7.008, 19.57], [2.462, 2.938, 23.333], [8.364, 5.367, 14.316], [7.71, 9.335, 23.758], [0.709, 9.336, 23.758], [9.715, 10.459, 14.629], [0.312, 2.484, 14.376], [2.598, 6.935, 19.602], [2.461, 8.189, 23.334], [4.212, 9.333, 23.757], [0.712, 4.087, 23.76], [2.435, 0.801, 10.946], [7.712, 1.644, 23.707], [4.12, 0.473, 20.146], [4.211, 1.642, 23.702], [2.462, 4.411, 21.944], [9.461, 1.69, 21.751], [5.962, 8.187, 23.33], [9.461, 8.188, 23.331], [0.959, 1.029, 16.615], [4.109, 4.284, 17.412], [1.19, 9.182, 14.297], [9.392, 3.577, 12.979], [2.91, 0.388, 14.976], [9.581, 7.755, 14.647], [7.435, 9.977, 11.457], [7.866, 4.541, 16.662], [1.122, 8.797, 16.519], [3.006, 0.681, 17.792], [3.138, 2.693, 15.898], [4.651, 8.441, 16.974], [5.628, 5.72, 12.996], [5.993, 1.811, 14.73], [9.689, 8.754, 18.662], [9.844, 3.309, 17.232], [2.224, 8.819, 18.989], [7.424, 7.678, 13.296], [6.891, 10.325, 13.721], [2.758, 2.633, 13.497]]}, "run_times": ["melt and quench of 2 cells with the learned potential PET-MAD, 64 runs (164 atoms): 1,995 to 6,386 s each on 4 vCPUs (AMD EPYC, Intel Xeon).", "r²SCAN relaxation, 128 runs (164 atoms): 280 to 3,078 s each on 16 vCPUs (AMD EPYC, Intel Xeon).", "HSE06 single point, 4 runs (164 atoms): 790 to 1,304 s each on 16 vCPUs (AMD EPYC, Intel Xeon)."]}